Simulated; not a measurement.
{"formula": "Li3Pd", "space_group": "Fm-3m", "property": "plasma frequency and Fermi velocity", "method": {"name": "r²SCAN", "program": "The DFT code and BoltzTraP2 26.3.1", "known_error": "In our tests on 28 metals, its plasma frequencies missed the measured ones by 13% in the median and were mostly too high, most of all in the magnets Fe and FeSn, at 1.7 and 2.6 times the measured."}, "notes": ["BoltzTraP2 interpolated the bands from 120 irreducible k-points. The sums over the Fermi surface are at 300 K, without spin–orbit coupling. The plasma frequency is Drude's, unscreened. All electrons are taken to have one mean free path λ, which isn't calculated. Correlations that make electrons heavier are left out."], "values": {"plasma_frequency_eV": 5.74, "rms_fermi_velocity_1e5_m_per_s": 8.46, "resistivity_times_mean_free_path_1e-16_ohm_m2": 13.3}, "structure": {"cell": {"a": 6.14}, "sites": [["Li", "4a", 0, 0, 0], ["Li", "8c", 0.25, 0.25, 0.25], ["Pd", "4b", 0.5, 0.5, 0.5]], "relaxed_in": "r²SCAN", "starting_structure": "a measured one from the Crystallography Open Database"}, "ground_state": {"method": "r²SCAN", "program": "dft", "energy_above_hull_meV_per_atom": 6, "magnetic_order": "none"}, "notes_on_the_results": {"notes": ["On their own k-mesh, these sums have 0.26 states per eV and atom at the Fermi level."]}, "run_times": {"this_property": ["r²SCAN single point with band energies, 3 runs (4 atoms, 9×9×9 k-mesh): from 5 s (bands at 56 k-points) to 7 s (bands at 320 k-points) on 4 vCPUs (AMD EPYC), summing to 17 s.", "BoltzTraP2, band interpolation and Boltzmann transport, 2 runs (4 atoms, 2 bands): 6 s (56 irreducible k-points) and 6 s (120 irreducible k-points) on 4 vCPUs (AMD EPYC).", "Together these used 1.9 vCPU-minutes."]}}